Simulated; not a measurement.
{"formula": "Sc6SnAs2Se3", "space_group": "C2/m", "property": "optical response and colour of a metal", "method": {"name": "r²SCAN", "program": "dft", "known_error": "In our tests on 21 metals, its reflectance near 633 nm missed the measured one by 4 percentage points in the median, but by 19 to 28 in copper, TiN and AuAl₂, and in an earlier test by 38 in VN."}, "notes": ["The spectrum is that of independent particles, without local fields or spin–orbit coupling. The free electrons' damping isn't calculated, but taken as 0.1 eV. The transitions between bands are smeared by 0.1 eV, and their lifetimes, which would smooth peaks and dips, are left out.", "A reflectance is a flat surface's at normal incidence, and the colour is that of its mirror reflection in daylight. They and ε are means over polarisations. The film is free-standing and has that mean ε, and the sunlight is AM1.5G. The sphere is far smaller than the wavelength, and a value for a range is a mean over photon energy.", "The lowest plasmon is taken as the first energy at which ε₁ rises through zero with an ε₂ under 2, or under 5 if that zero is sharp. The strongest peak of energy loss can lie far higher. Over 8 eV ε₁ often grazes zero, so the plasmon can be many eV wide, and another zero could have counted. Its energy hasn't been tested against measurement."], "structure": {"cell": {"a": 17.133, "b": 3.902, "c": 7.888, "beta": 103.53}, "sites": [["Sc", "4i", 0.1696, 0, 0.0956], ["Sc", "4i", 0.1717, 0, 0.576], ["Sc", "4i", 0.4968, 0, 0.7408], ["Sn", "2a", 0, 0, 0], ["As", "4i", 0.3329, 0, 0.6652], ["Se", "2c", 0, 0, 0.5], ["Se", "4i", 0.3337, 0, 0.1685]], "relaxed_in": "r²SCAN", "starting_structure": "a calculated one from the Alexandria database"}, "values": {"unscreened_plasma_energy_of_free_electrons_eV": 3.73, "least_unscreened_plasma_energy_over_polarisations_eV": 3.47, "polarisation_of_plasmon_and_onset": "in the direction in which the crystal conducts best", "lowest_plasmon_eV": 17.45, "interband_onset_eV": null, "reflectance_percent": {"450 nm": 34, "550 nm": 35, "633 nm": 38, "650 nm": 38}, "permittivity_at_633_nm": {"ε1": 4.6, "ε2": 11}, "interband_ε2": {"0.5 eV": 12, "0.75 eV": 7.6, "1 eV": 7.8, "1.25 eV": 8.3, "1.5 eV": 9.5, "2 eV": 10, "3 eV": 8.7, "5 eV": 8.7}, "colour_CIELAB": {"L*": 66, "a*": 1, "b*": 2, "C*": 2}, "sunlight_absorbed_by_an_opaque_piece_percent": 59, "daylight_through_a_10_nm_film_percent": 42, "width_of_hyperbolic_range_eV": 0.0, "absorption_of_a_small_sphere_in_water_um2_per_um3": {"400 to 700 nm": 16, "700 to 1350 nm": 9.7}, "mean_interband_ε2_from_800_to_2500_nm": 8.4}, "ground_state": {"method": "r²SCAN", "program": "dft", "energy_above_hull_meV_per_atom": 37, "magnetic_order": "none"}, "notes_on_the_results": {"notes": ["The free electrons' plasma energy is 3.73 eV (3.9 along b, 3.8 at 24° from a and 3.5 at 11° from c). The plasmon is given for light polarised in the direction in which the crystal conducts best. That polarisation's ε₁ first rises through zero at 1.16 eV, but with an ε₂ of 8.6 that is too damped to count as a plasmon. The lowest zero that is sharp, or has little loss, is the plasmon at 17.45 eV.", "Up to 8 eV, the mean ε₂ of the transitions between bands has a local peak of 11 at 1.8 eV. For light polarised in the direction in which the crystal conducts best, the ε₂ of the transitions between bands is already over 1 at 0.3 eV, the lowest energy that is looked at, so no onset is given. A clear window, in which it stays under 1 just above the plasmon, is looked for only where the plasmon lies under 5 eV.", "At 633 nm, depending on the polarisation, the reflectance runs from 36 to 40%, a contrast of 3 points by the unrounded values.", "Between 0.5 and 5 eV, a small sphere of it in water absorbs with its most prominent peak at 0.96 eV, where its cross-section for each volume is 11 μm² per μm³ and ε is −2.2 + 6.7i for the polarisation that absorbs most. By 5 eV that cross-section has risen further, to 45. The sphere's plasmon needs ε₁ near −3.5 and a small ε₂.", "From 5.26 eV to 6.85 eV, ε₁ is negative for one polarisation and positive for another, and that is the widest of several such stretches. But to count as hyperbolic it has to be larger in size than ε₂ in both, and no such range is 0.05 eV wide. Within that stretch it comes nearest at 5.68 eV, where ε is −0.93 + 7.1i along b and 1.1 + 7.1i at 38° from a."]}, "run_times": {"this_property": ["r²SCAN single point with independent-particle optics (12 atoms, 270 k-points, 183 bands, k·p interpolation between the k-points): 74 s on 16 vCPUs (AMD EPYC)."]}}